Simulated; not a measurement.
{"property": "adsorption energy", "adsorbate": "SbMe3", "adsorbate_name": "trimethylantimony", "adsorbate_formula": "C3H9Sb", "surface": "α-cristobalite SiO₂(101) with 4.9 single silanols per nm²", "series": ["Adsorption of compounds of Sb on α-cristobalite SiO₂(101) with 4.9 single silanols per nm², changing the ligands", "Adsorption of the compounds MMe3 on α-cristobalite SiO₂(101) with 4.9 single silanols per nm², changing the central atom M", "Adsorption of SbMe3 on the metals, nitrides and oxides that meet in selective deposition, changing the surface"], "definition": "The energy of the slab with one adsorbate, less those of the relaxed clean slab and the free adsorbate, so that a negative one means binding. It has no zero-point, thermal or spin–orbit term.", "method": "Plane-wave PAW DFT, with a dipole correction and Gaussian smearing of 0.01 eV, extrapolated to none. r²SCAN+rVV10 relaxed the slabs at a cutoff of 570 eV with the Γ point. rev-vdW-DF2, RPBE-D3, HSE06-D3 and ωB97M-V are self-consistent single points on those structures, at 510 eV (570 for ωB97M-V). D3 is the dftd3 library's, with zero damping for RPBE and Becke–Johnson damping for HSE06. The free adsorbate is in a box, at Γ, relaxed from a conformer that the learned potential OrbMol chose. The DFT code's cutoffs are the middle of a smooth edge, and its single points have its search for lower electronic states. The slab's runs have no spin, and that with the adsorbate was tested for a magnetic state.", "slab": "The slab was cut from the bulk crystal, with two sheets of tetrahedra. Its lowest layers are held at the bulk's places, and their cut bonds are capped with H. Its top was annealed with the learned potential PET-MAD-S 1.6, and r²SCAN+rVV10 then chose among several forms. Its cell has 64 O, 32 Si and 16 H, and one adsorbate on one side, which is 0.61 per nm².", "search": "The learned potential PET-MAD with D3 and another learned potential proposed poses from 240 starts and 48 further moves. DFT took a few steps in 10 trials, and went on to relax 4. The search was for the whole molecule, and didn't look for its reactions, whose products may lie much lower. Starts were put in contact, so a barrier may lie between the gas and a structure here.", "known_errors": "Against 14 measured energies of small molecules on hydroxylated silica, r²SCAN+rVV10 failed our check. It missed them by 0.51 eV on average (95% of their mean), mostly binding too strongly, and changes between like cases by 0.30 eV (326%). The other methods' errors in the energies were 83% in rev-vdW-DF2, 78% in RPBE-D3, 101% in HSE06-D3 and 93% in ωB97M-V. All but one of those cases set a powder against the best site of a small patch of glass, which has deep hollows and strained Si. They leave out additions across a Si–O bond, by a rule made after the first results. On quartz, the one crystal, r²SCAN+rVV10's error was 5%. None of those adsorbates had Sb. In 76 adsorptions of molecules on silicon and, less often, its oxide and nitride, mostly weak ones, the mean differences from our values corrected to CCSD(T) were 8% (0.05 eV) for r²SCAN+rVV10, 10% for rev-vdW-DF2, 12% for ωB97M-V, 15% for RPBE-D3 and 17% for HSE06-D3. In 70 random cases, two searches that were at least as thorough as this one differed by over 0.05 eV in five (by up to 1.2 eV, or about 50%), and in a sixth only one of them found a minimum with the molecule whole. So a lower structure is missed in a few per cent or more. In 25 cases, 1.3 to 2 times the area moved the energy by 0.02 eV on average (1%), and 0.19 at most. In 27 cases on nine crystalline faces, a slab half as thick again moved it by 0.01 eV on average (1%) and 0.08 at most, but on rutile TiO₂(110) the thickness moved it by up to 0.3 eV (12%).", "adsorption_energy_eV": {"r²SCAN+rVV10": -0.49, "rev-vdW-DF2": -0.43, "RPBE-D3": -0.45, "HSE06-D3": -0.62, "ωB97M-V": -0.51}, "agreement": "The 5 functionals agree on the sign. They span 0.19 eV, or 39% of r²SCAN+rVV10's value.", "in_r²SCAN+rVV10": {"geometry": {"about": "A bond here is a distance within 0.4 Å of the sum of two covalent radii, or 0.3 Å with H.", "binding": "No atom of it is within bonding distance of the surface, and it has no ordinary hydrogen bond.", "pair_that_comes_nearest_to_a_bond_ang": {"adsorbate Sb to surface H": 2.69}, "height_of_its_lowest_C_over_the_outermost_O_ang": 1.55, "its_most_changed_bonds_free_and_adsorbed_ang": {"Sb–C": [[2.164, 2.152], [2.164, 2.153], [2.163, 2.158]]}, "largest_move_in_the_slab_but_for_H_ang": {"O": 0.35}, "shortest_distance_to_its_periodic_images_ang": 7.94}, "parts_of_the_energy_eV": {"straining_the_slab": 0.12, "straining_the_adsorbate": 0.01, "joining_the_two_in_those_shapes": -0.62}, "rVV10's_term_within_the_whole_eV": -0.23, "bader_charges_e": {"net_on_the_adsorbate's_atoms": 0.08}, "dipole_of_the_free_adsorbate_debye": 0.62, "shift_of_the_vacuum_level_on_adsorption_eV": -0.3, "structure": {"about": "In Å, from the slab's nearest atom, with z along the outward normal.", "cell_ang": [[12.857, 0.0, 0.0], [-2.052, 12.692, 0.0], [0.0, 0.0, 29.0]], "adsorbate": ["Sb -3.45 0.46 1.96", "C -1.62 0.52 3.09", "H -1.63 -0.27 3.83", "H -1.52 1.49 3.58", "H -0.77 0.38 2.42", "C -3.46 -1.66 1.59", "H -2.78 -1.89 0.77", "H -4.46 -1.97 1.33", "H -3.13 -2.16 2.50", "C -4.73 0.34 3.69", "H -4.37 -0.45 4.35", "H -4.73 1.29 4.23", "H -5.75 0.11 3.38"], "nearest_atoms_of_the_slab": ["H 0.00 0.00 0.00", "H -4.41 2.42 0.39", "O -0.91 -0.15 -0.29", "O -5.17 -1.36 -1.32", "O -6.75 -3.08 0.02", "O -2.64 -1.19 -2.01", "H -6.41 -3.98 0.15", "H -1.64 2.59 0.22", "Si -1.10 -0.79 -1.77", "Si -6.43 -2.37 -1.41", "Si -4.11 -0.57 -2.27", "O -1.42 -4.49 -1.30", "O -4.66 3.04 -0.32", "O -0.25 -2.16 -1.91", "O -1.07 3.36 0.11"]}}, "orbital_levels_from_the_vacuum_eV": {"about": "A thin slab's edges differ from a thick crystal's, and may be those of either face. An empty level within 1.2 eV of the vacuum is left out.", "r²SCAN+rVV10": {"clean_slab_over_the_whole_zone": {"highest_filled": -8.31, "lowest_empty": -1.59}, "free_adsorbate": {"highest_filled": -5.66}, "with_the_adsorbate_on_the_mesh": {"highest_filled": -6.01, "lowest_empty": -1.28, "shares_of_those_on_the_adsorbate": [0.81, 0.06]}}, "HSE06": {"clean_slab_over_the_whole_zone": {"highest_filled": -9.17, "lowest_empty": -1.4}, "free_adsorbate": {"highest_filled": -6.07}, "with_the_adsorbate_on_the_mesh": {"highest_filled": -6.42, "shares_of_those_on_the_adsorbate": [0.81]}}}, "runs_below": "They are those on the slab with its adsorbate, and any that ran out of memory. The references' had like inputs, and are left out with their warnings. The first steps were stopped after six on purpose, which the DFT code can call a failure.", "run_times": ["relaxations with a learned potential, and not DFT (125 atoms): 32 s on one shared H100.", "search for poses with the learned potential PET-MAD-S 1.6.0 and D3 (125 atoms): 1,677 s on 16 vCPUs (AMD EPYC).", "r²SCAN+rVV10 first steps from several poses in the DFT code, 3 runs (125 atoms): 201 to 337 s each on 8 vCPUs (AMD EPYC).", "r²SCAN+rVV10 relaxation, 4 runs (125 atoms): 247 to 328 s each on 8 vCPUs (AMD EPYC).", "r²SCAN+rVV10 single point, 2 runs (125 atoms): 197 to 236 s each on 8 vCPUs (AMD EPYC, Intel Xeon).", "rev-vdW-DF2 and RPBE single points (125 atoms): 55 s on 8 vCPUs (AMD EPYC).", "HSE06 single point (125 atoms): 13 s on one H200.", "ωB97M-V single point (125 atoms): 20 s on one H200."]}